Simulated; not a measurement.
{"formula": "HgMn(SeO4)2", "space_group": "C2/m", "property": "Bader charges", "method": {"name": "r²SCAN+U (U = 1.7 eV on Mn), with Bader's analysis of the density", "program": "our DFT code", "known_error": "In our tests on over 100 crystals, our DFT code's and VASP's mean charges of an element differed by 0.01 e in the median, and by about 0.3 e at most, in perchlorates, where our DFT code's match a calculation with all the electrons."}, "notes": ["Sites are numbered by element in the order of the structure's list, and are given only where an element's atoms differ by 0.05 e or more.", "A Bader charge is not an oxidation state: in a salt it's usually smaller, and in an alloy it also counts how the atoms share the space.", "Our own script averages the atoms' charges, and gives any maximum of the density on a bond between two like atoms of a non-metal or metalloid to those atoms.", "The values leave out spin–orbit coupling.", "The remaining notes are on the crystal's structure and ground state.", "In our tests on oxides of divalent Mn or Ni, the gap in r²SCAN with a U was mostly too narrow, by up to 1.8 eV.", "r²SCAN+U can choose the wrong magnetic order, or give one to a crystal that really has none."], "structure": {"cell": {"a": 8.493, "b": 5.676, "c": 7.247, "beta": 93.86}, "sites": [["Hg", "2a", 0, 0, 0], ["Mn", "2c", 0, 0, 0.5], ["Se", "4i", 0.3494, 0, 0.2673], ["O", "4i", 0.2379, 0, 0.4408], ["O", "4i", 0.2533, 0, 0.0601], ["O", "8j", 0.0369, 0.2623, 0.7229]], "relaxed_in": "r²SCAN+U (U = 1.7 eV on Mn)", "starting_structure": "a calculated one from the Alexandria database"}, "values": {"mean_charges_e": {"Hg": 1.25, "Mn": 1.66, "Se": 2.98, "O": -1.11}, "charges_of_unlike_sites_e": {"O1": -1.12, "O2": -1.04, "O3": -1.13}, "mean_basin_volumes_Å3": {"Hg": 19.2, "Mn": 9.9, "Se": 8.6, "O": 15.7}}, "ground_state": {"method": "r²SCAN+U", "program": "our DFT code", "energy_above_hull_meV_per_atom": 28, "magnetic_order": "antiferromagnetic"}, "run_times": {"this_property": ["Our DFT code, r²SCAN+U single point with Bader charges (24 atoms, 128 k-points, spin-polarised): 45 s on 16 vCPUs (Intel Xeon)."]}}